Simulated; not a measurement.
{"formula": "BaAl2O4", "space_group": "P6_3", "property": "core-level shift in X-ray photoemission", "of": {"line": "O 1s", "reference": "IrO₂, in space group 136"}, "method": {"name": "r²SCAN without spin–orbit coupling, with a core electron taken out of one atom in a supercell of 56 atoms, and the valence electrons relaxed (ΔSCF). Our own script subtracts the reference crystal's result", "program": "VASP 6.6.1, with our DFT code and pydefect 0.10.1 for a charged supercell's images", "known_error": "In our tests on 16 lines of oxides with a gap, 11 shifts were 0.4 to 1.5 eV above the measured ones, by 1.1 on average, and the others, which were Ti's and those of the narrow-gap Bi₂O₂Se, were up to 0.8 below them."}, "notes": ["The hole leaves the supercell charged. The screening part includes a correction of +0.76 eV for its periodic images, with the electrons' permittivity of 2.9 that our DFT code gives in r²SCAN.", "Counted from the valence band's top, as the known error's measurements of such crystals are too, a shift tells as much of that top as of the atom's charge. Counted from the Fermi level, as most spectra are, the line would lie higher by up to that top's real distance from the conduction band. The top is r²SCAN's, whose error differs between kinds of state, so a small shift between two crystals with unlike tops may be the functional's.", "The sites of O are numbered as the structure lists them, and a value without a site is the mean over its atoms.", "A positive shift is a higher binding energy than the reference's. The initial-state part is from the level's depth in the ground state, and the screening part is positive where the hole is screened less well than in the reference. Satellites, vibrations and surfaces are left out.", "The level's depth is from the crystal's own cell, and the screening part from two runs of the supercell with the same settings, with the hole and without. There the hole's atom is a species of its own, and the others may have softer PAW files.", "The reference was calculated at its measured structure.", "The remaining notes are on the crystal's structure and ground state.", "The gap in r²SCAN is typically 20 to 30% too narrow, by our tests."], "structure": {"cell": {"a": 10.458, "c": 8.789}, "sites": [["Ba", "2a", 0, 0, 0], ["Ba", "6c", 0.0077, 0.5009, 0.0121], ["Al", "2b", "1/3", "2/3", 0.2018], ["Al", "2b", "1/3", "2/3", 0.8009], ["Al", "6c", 0.1539, 0.3281, 0.7048], ["Al", "6c", 0.1552, 0.3311, 0.3181], ["O", "2b", "1/3", "2/3", 1.0013], ["O", "6c", -0.0031, 0.8197, 0.7342], ["O", "6c", -0.0004, 0.3136, 0.8006], ["O", "6c", 0.1112, 0.3212, 0.5114], ["O", "6c", 0.1818, 0.6846, 0.7439], ["O", "6c", 0.1792, 0.5009, 0.2565]], "relaxed_in": "r²SCAN", "starting_structure": "a measured one from the Crystallography Open Database"}, "values": {"binding_energy_from_the_valence_band_top_eV": 528.29, "binding_energy_shift_eV": -1.71, "initial_state_part_eV": -4.28, "screening_part_eV": 2.57, "binding_energy_from_the_valence_band_top_by_site_eV": {"O1": 528.34, "O2": 528.22, "O3": 528.33, "O4": 528.16, "O5": 528.35, "O6": 528.37}, "binding_energy_shift_by_site_eV": {"O1": -1.66, "O2": -1.78, "O3": -1.67, "O4": -1.84, "O5": -1.65, "O6": -1.63}, "initial_state_part_by_site_eV": {"O1": -4.16, "O2": -4.38, "O3": -4.24, "O4": -4.39, "O5": -4.2, "O6": -4.23}, "screening_part_by_site_eV": {"O1": 2.5, "O2": 2.6, "O3": 2.57, "O4": 2.55, "O5": 2.55, "O6": 2.6}, "counted_from": "the valence band's top", "reference_counted_from": "the Fermi level"}, "ground_state": {"method": "r²SCAN", "program": "our DFT code", "energy_above_hull_meV_per_atom": 0, "magnetic_order": "none"}, "run_times": {"this_property": ["Our DFT code, r²SCAN DFPT permittivity and Born charges with their ground state (56 atoms, 3×3×3 k-mesh, 3×3×3 k-mesh for the density and further k-points of its own for the field's response): 39 s on 16 vCPUs (AMD EPYC).", "pydefect, image-charge correction: 2 s on 4 vCPUs (AMD EPYC).", "Its runs, timed or not, include those on its reference."]}}